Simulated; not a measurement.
{"material": "amorphous Ta₀.₈Nd₀.₂O₂.₃ on GaN", "family": "amorphous insulators on GaN and silicon carbide", "design": {"channel": "GaN", "host": "Ta", "guest": "Nd", "share": 0.2, "nitrogen": 0}, "what": "one periodic stack of amorphous Ta₀.₈Nd₀.₂O₂.₃ and GaN(0001), with two interfaces", "formula": "Ga120Nd6Ta24H18N120O78", "method": "Quenched from the melt with the learned potential PET-MAD, and partly relaxed in r²SCAN (our DFT code) with the channel's inner planes held. The barriers use this stack's line-up, HSE06 edges for the channel, and dielectric-dependent PBE0 edges for the vibrating glass. The channel is two mirrored halves, whose backs are capped with hydrogen and face each other across a gap.", "check_against_measurements": {"summary": "Barriers for holes were compared with 18 photoemission values from three groups, mostly of simple oxides on GaN. A change of insulator within one group's values was 0.63 eV off, against 1.03 eV for predicting no change, but among the metal oxides alone it was hardly better than predicting no change. Barriers for electrons failed the same check (1.6 eV off, no better than no change), and oxynitrides, the interface's own dipole and the other properties are unchecked.", "properties": {"barrier for holes": {"bar": "missed, with an error in a change of 0.63 eV, where 0.5 was allowed and predicting no change gives 1.03", "least_change_taken_as_resolved": "0.65 eV"}}, "failed": {"barrier for electrons": "an error in a change of 1.63 eV, against a bar of 0.50 and 1.60 for predicting no change"}}, "known_limit": "Against 12 measured cases on GaN and SiC, ten of this method's conduction edges were within about 0.8 eV, as often high as low. MgO's was about 3 eV too low, and that of an oxide of Al and Ti 1.5 eV too high. So a change in the barrier for electrons between insulators was no better than predicting none. Where our DFT code holds a lanthanide's 4f shell in the core, it uses pslibrary's PAW files with an added f projector. That projector was set by agreement with VASP, so a repeat in VASP isn't wholly independent.", "caveats": ["The learned potential treated Nd as La. DFT has Nd with its 4f shell in the core, so the edges leave out any 4f levels.", "By our own rule, a cell is partly crystallised if its cations' strongest Bragg peak is over half a perfect crystal's. Glassy ones have 0.15 to 0.4 of it, and some lie between.", "The hybrid's gaps of these glasses can miss those of real films by about 2 eV either way. Silica's is 9.9 eV against a measured 8.9 (Afanas'ev and Stesmans, 2000), and MgO's barriers on GaN are 2.3 eV for holes and 0.1 for electrons, against a measured 1.2 and 2.8 (Supardan and colleagues, 2019)."], "against_photoemission": "This very pair wasn't compared. In the check's Ta₂O₅ on GaN, the insulator's conduction edge over the channel's valence edge is 0.78 eV above one group's measured value, and the barrier for holes is 0.44 eV above one group's measured value. This design may miss by another amount.", "quench_ps": 13.8, "partly_crystallised": false, "strongest_bragg_peak_of_the_cations": 0.288, "barriers_ev": {"electrons": 1.338, "holes": 1.141}, "r2scan_gap_at_one_k_point_ev": 2.363, "largest_force_left_ev_angstrom": 0.05, "structure_from_learned_potential": {"lattice_angstrom": [[9.567, 5.524, 0.0], [-9.567, 5.524, 0.0], [0.0, 0.0, 45.481]], "sites_fractional": [["Ga", 0.995, 0.4993, 0.6163], ["Ga", 0.1656, 0.8319, 0.6172], ["Ga", 0.0011, 0.9974, 0.6152], ["Ga", 0.1662, 0.3328, 0.6135], ["Ga", 0.3346, 0.6657, 0.6128], ["Ga", 0.331, 0.1652, 0.6172], ["Ga", 0.4991, 0.4983, 0.6176], ["Ga", 0.6674, 0.8332, 0.6159], ["Ga", 0.5, 0.9965, 0.6169], ["Ga", 0.662, 0.3314, 0.6192], ["Ga", 0.8309, 0.6647, 0.6175], ["Ga", 0.8351, 0.1683, 0.6141], ["N", 0.1654, 0.667, 0.6023], ["N", 0.333, 0.999, 0.604], ["N", 0.167, 0.1643, 0.6018], ["N", 0.3352, 0.4973, 0.6016], ["N", 0.502, 0.8342, 0.6009], ["N", 0.4977, 0.3307, 0.6031], ["N", 0.6652, 0.6645, 0.6033], ["N", 0.8346, 0.9997, 0.6022], ["N", 0.6658, 0.1673, 0.6037], ["N", 0.8254, 0.4966, 0.6032], ["N", 0.9982, 0.83, 0.6027], ["N", 0.9994, 0.3352, 0.6011], ["Ga", 0.1659, 0.6669, 0.5596], ["Ga", 0.3332, 0.9998, 0.5603], ["Ga", 0.1672, 0.1661, 0.5592], ["Ga", 0.3344, 0.4995, 0.559], ["Ga", 0.5009, 0.8342, 0.559], ["Ga", 0.5001, 0.3331, 0.5603], ["Ga", 0.6665, 0.666, 0.5601], ["Ga", 0.8334, 0.9996, 0.5594], ["Ga", 0.6661, 0.1673, 0.5602], ["Ga", 0.8315, 0.4992, 0.5602], ["Ga", 0.9996, 0.8324, 0.5598], ["Ga", 0.9999, 0.3341, 0.5589], ["N", 0.0, 0.5, 0.5457], ["N", 0.1667, 0.8333, 0.5457], ["N", 0.0, 0.0, 0.5457], ["N", 0.1667, 0.3333, 0.5457], ["N", 0.3333, 0.6667, 0.5457], ["N", 0.3333, 0.1667, 0.5457], ["N", 0.5, 0.5, 0.5457], ["N", 0.6667, 0.8333, 0.5457], ["N", 0.5, 0.0, 0.5457], ["N", 0.6667, 0.3333, 0.5457], ["N", 0.8333, 0.6667, 0.5457], ["N", 0.8333, 0.1667, 0.5457], ["Ga", 0.0, 0.5, 0.5027], ["Ga", 0.1667, 0.8333, 0.5027], ["Ga", 0.0, 0.0, 0.5027], ["Ga", 0.1667, 0.3333, 0.5027], ["Ga", 0.3333, 0.6667, 0.5027], ["Ga", 0.3333, 0.1667, 0.5027], ["Ga", 0.5, 0.5, 0.5027], ["Ga", 0.6667, 0.8333, 0.5027], ["Ga", 0.5, 0.0, 0.5027], ["Ga", 0.6667, 0.3333, 0.5027], ["Ga", 0.8333, 0.6667, 0.5027], ["Ga", 0.8333, 0.1667, 0.5027], ["N", 0.1667, 0.6667, 0.4886], ["N", 0.3333, 1.0, 0.4886], ["N", 0.1667, 0.1667, 0.4886], ["N", 0.3333, 0.5, 0.4886], ["N", 0.5, 0.8333, 0.4886], ["N", 0.5, 0.3333, 0.4886], ["N", 0.6667, 0.6667, 0.4886], ["N", 0.8333, 1.0, 0.4886], ["N", 0.6667, 0.1667, 0.4886], ["N", 0.8333, 0.5, 0.4886], ["N", 0.0, 0.8333, 0.4886], ["N", 1.0, 0.3333, 0.4886], ["Ga", 0.1667, 0.6667, 0.4456], ["Ga", 0.3333, 1.0, 0.4456], ["Ga", 0.1667, 0.1667, 0.4456], ["Ga", 0.3333, 0.5, 0.4456], ["Ga", 0.5, 0.8333, 0.4456], ["Ga", 0.5, 0.3333, 0.4456], ["Ga", 0.6667, 0.6667, 0.4456], ["Ga", 0.8333, 1.0, 0.4456], ["Ga", 0.6667, 0.1667, 0.4456], ["Ga", 0.8333, 0.5, 0.4456], ["Ga", 0.0, 0.8333, 0.4456], ["Ga", 1.0, 0.3333, 0.4456], ["N", 0.0, 0.5, 0.4315], ["N", 0.1667, 0.8333, 0.4315], ["N", 0.0, 0.0, 0.4315], ["N", 0.1667, 0.3333, 0.4315], ["N", 0.3333, 0.6667, 0.4315], ["N", 0.3333, 0.1667, 0.4315], ["N", 0.5, 0.5, 0.4315], ["N", 0.6667, 0.8333, 0.4315], ["N", 0.5, 0.0, 0.4315], ["N", 0.6667, 0.3333, 0.4315], ["N", 0.8333, 0.6667, 0.4315], ["N", 0.8333, 0.1667, 0.4315], ["Ga", 0.0, 0.5, 0.3885], ["Ga", 0.1667, 0.8333, 0.3885], ["Ga", 0.0, 0.0, 0.3885], ["Ga", 0.1667, 0.3333, 0.3885], ["Ga", 0.3333, 0.6667, 0.3885], ["Ga", 0.3333, 0.1667, 0.3885], ["Ga", 0.5, 0.5, 0.3885], ["Ga", 0.6667, 0.8333, 0.3885], ["Ga", 0.5, 0.0, 0.3885], ["Ga", 0.6667, 0.3333, 0.3885], ["Ga", 0.8333, 0.6667, 0.3885], ["Ga", 0.8333, 0.1667, 0.3885], ["N", 0.1667, 0.6667, 0.3744], ["N", 0.3333, 1.0, 0.3744], ["N", 0.1667, 0.1667, 0.3744], ["N", 0.3333, 0.5, 0.3744], ["N", 0.5, 0.8333, 0.3744], ["N", 0.5, 0.3333, 0.3744], ["N", 0.6667, 0.6667, 0.3744], ["N", 0.8333, 1.0, 0.3744], ["N", 0.6667, 0.1667, 0.3744], ["N", 0.8333, 0.5, 0.3744], ["N", 0.0, 0.8333, 0.3744], ["N", 1.0, 0.3333, 0.3744], ["H", 0.3333, 1.0, 0.352], ["H", 0.1667, 0.1667, 0.352], ["H", 0.3333, 0.5, 0.352], ["H", 0.5, 0.8333, 0.352], ["H", 0.6667, 0.6667, 0.352], ["H", 0.6667, 0.1667, 0.352], ["H", 0.8333, 0.5, 0.352], ["H", 0.0, 0.8333, 0.352], ["H", 1.0, 0.3333, 0.352], ["Ga", 0.9946, 0.4932, 0.9979], ["Ga", 0.1737, 0.8395, 0.9996], ["Ga", 0.0031, 0.0009, 0.0022], ["Ga", 0.1704, 0.3327, 0.0014], ["Ga", 0.3299, 0.6656, 0.9986], ["Ga", 0.336, 0.1644, 0.9988], ["Ga", 0.499, 0.5004, 0.0001], ["Ga", 0.6721, 0.8362, 0.9994], ["Ga", 0.5033, 0.9979, 0.0034], ["Ga", 0.6638, 0.3356, 0.002], ["Ga", 0.8363, 0.6666, 0.0008], ["Ga", 0.8308, 0.1675, 0.0021], ["N", 0.1613, 0.6639, 0.0127], ["N", 0.3369, 0.0014, 0.0154], ["N", 0.1705, 0.165, 0.0145], ["N", 0.3349, 0.5029, 0.0143], ["N", 0.5021, 0.8281, 0.0141], ["N", 0.4965, 0.3337, 0.0144], ["N", 0.6683, 0.6673, 0.0135], ["N", 0.8348, 0.0022, 0.0144], ["N", 0.6651, 0.1696, 0.016], ["N", 0.8346, 0.5002, 0.0145], ["N", 0.003, 0.8323, 0.0143], ["N", 0.0024, 0.333, 0.0138], ["Ga", 0.1657, 0.6661, 0.0561], ["Ga", 0.3332, 0.0004, 0.0575], ["Ga", 0.1679, 0.1665, 0.0572], ["Ga", 0.3341, 0.5011, 0.057], ["Ga", 0.5, 0.8315, 0.057], ["Ga", 0.4989, 0.333, 0.0571], ["Ga", 0.6667, 0.6667, 0.0568], ["Ga", 0.8331, 1.0, 0.0574], ["Ga", 0.6663, 0.1673, 0.0581], ["Ga", 0.8344, 0.5004, 0.0572], ["Ga", 0.0009, 0.8327, 0.0572], ["Ga", 0.0008, 0.3342, 0.0569], ["N", 0.0, 0.5, 0.0712], ["N", 0.1667, 0.8333, 0.0712], ["N", 0.0, 0.0, 0.0712], ["N", 0.1667, 0.3333, 0.0712], ["N", 0.3333, 0.6667, 0.0712], ["N", 0.3333, 0.1667, 0.0712], ["N", 0.5, 0.5, 0.0712], ["N", 0.6667, 0.8333, 0.0712], ["N", 0.5, 0.0, 0.0712], ["N", 0.6667, 0.3333, 0.0712], ["N", 0.8333, 0.6667, 0.0712], ["N", 0.8333, 0.1667, 0.0712], ["Ga", 0.0, 0.5, 0.1142], ["Ga", 0.1667, 0.8333, 0.1142], ["Ga", 0.0, 0.0, 0.1142], ["Ga", 0.1667, 0.3333, 0.1142], ["Ga", 0.3333, 0.6667, 0.1142], ["Ga", 0.3333, 0.1667, 0.1142], ["Ga", 0.5, 0.5, 0.1142], ["Ga", 0.6667, 0.8333, 0.1142], ["Ga", 0.5, 0.0, 0.1142], ["Ga", 0.6667, 0.3333, 0.1142], ["Ga", 0.8333, 0.6667, 0.1142], ["Ga", 0.8333, 0.1667, 0.1142], ["N", 0.1667, 0.6667, 0.1283], ["N", 0.3333, 1.0, 0.1283], ["N", 0.1667, 0.1667, 0.1283], ["N", 0.3333, 0.5, 0.1283], ["N", 0.5, 0.8333, 0.1283], ["N", 0.5, 0.3333, 0.1283], ["N", 0.6667, 0.6667, 0.1283], ["N", 0.8333, 1.0, 0.1283], ["N", 0.6667, 0.1667, 0.1283], ["N", 0.8333, 0.5, 0.1283], ["N", 0.0, 0.8333, 0.1283], ["N", 1.0, 0.3333, 0.1283], ["Ga", 0.1667, 0.6667, 0.1713], ["Ga", 0.3333, 1.0, 0.1713], ["Ga", 0.1667, 0.1667, 0.1713], ["Ga", 0.3333, 0.5, 0.1713], ["Ga", 0.5, 0.8333, 0.1713], ["Ga", 0.5, 0.3333, 0.1713], ["Ga", 0.6667, 0.6667, 0.1713], ["Ga", 0.8333, 1.0, 0.1713], ["Ga", 0.6667, 0.1667, 0.1713], ["Ga", 0.8333, 0.5, 0.1713], ["Ga", 0.0, 0.8333, 0.1713], ["Ga", 1.0, 0.3333, 0.1713], ["N", 0.0, 0.5, 0.1854], ["N", 0.1667, 0.8333, 0.1854], ["N", 0.0, 0.0, 0.1854], ["N", 0.1667, 0.3333, 0.1854], ["N", 0.3333, 0.6667, 0.1854], ["N", 0.3333, 0.1667, 0.1854], ["N", 0.5, 0.5, 0.1854], ["N", 0.6667, 0.8333, 0.1854], ["N", 0.5, 0.0, 0.1854], ["N", 0.6667, 0.3333, 0.1854], ["N", 0.8333, 0.6667, 0.1854], ["N", 0.8333, 0.1667, 0.1854], ["Ga", 0.0, 0.5, 0.2284], ["Ga", 0.1667, 0.8333, 0.2284], ["Ga", 0.0, 0.0, 0.2284], ["Ga", 0.1667, 0.3333, 0.2284], ["Ga", 0.3333, 0.6667, 0.2284], ["Ga", 0.3333, 0.1667, 0.2284], ["Ga", 0.5, 0.5, 0.2284], ["Ga", 0.6667, 0.8333, 0.2284], ["Ga", 0.5, 0.0, 0.2284], ["Ga", 0.6667, 0.3333, 0.2284], ["Ga", 0.8333, 0.6667, 0.2284], ["Ga", 0.8333, 0.1667, 0.2284], ["N", 0.1667, 0.6667, 0.2425], ["N", 0.3333, 1.0, 0.2425], ["N", 0.1667, 0.1667, 0.2425], ["N", 0.3333, 0.5, 0.2425], ["N", 0.5, 0.8333, 0.2425], ["N", 0.5, 0.3333, 0.2425], ["N", 0.6667, 0.6667, 0.2425], ["N", 0.8333, 1.0, 0.2425], ["N", 0.6667, 0.1667, 0.2425], ["N", 0.8333, 0.5, 0.2425], ["N", 0.0, 0.8333, 0.2425], ["N", 1.0, 0.3333, 0.2425], ["H", 0.3333, 1.0, 0.2649], ["H", 0.1667, 0.1667, 0.2649], ["H", 0.3333, 0.5, 0.2649], ["H", 0.5, 0.8333, 0.2649], ["H", 0.6667, 0.6667, 0.2649], ["H", 0.6667, 0.1667, 0.2649], ["H", 0.8333, 0.5, 0.2649], ["H", 0.0, 0.8333, 0.2649], ["H", 1.0, 0.3333, 0.2649], ["O", 0.6751, 0.3739, 0.9617], ["O", 0.8562, 0.1729, 0.6556], ["O", 0.5038, 0.4956, 0.9586], ["O", 0.5848, 0.8376, 0.8245], ["O", 0.2521, 0.5204, 0.7377], ["O", 0.3218, 0.2356, 0.8332], ["O", 0.3587, 0.8593, 0.9152], ["Ta", 0.5549, 0.2147, 0.7594], ["Nd", 0.5035, 0.2468, 0.8677], ["O", 0.3512, 0.6614, 0.6525], ["Ta", 0.381, 0.6856, 0.8379], ["O", 0.5356, 0.2443, 0.7171], ["Ta", 0.2493, 0.8629, 0.7889], ["O", 0.6949, 0.9936, 0.877], ["O", 0.0582, 0.3002, 0.8674], ["O", 0.1974, 0.21, 0.9079], ["O", 0.0212, 0.6433, 0.7083], ["O", 0.5545, 0.9278, 0.7108], ["O", 0.234, 0.7676, 0.752], ["O", 0.09, 0.2964, 0.7066], ["O", 0.8171, 0.2154, 0.8482], ["Ta", 0.0013, 0.16, 0.6741], ["O", 0.8877, 0.7679, 0.8338], ["Ta", 0.9297, 0.9871, 0.7396], ["O", 0.2061, 0.3282, 0.9626], ["O", 0.0227, 0.8369, 0.915], ["O", 0.9517, 0.1656, 0.7567], ["O", 0.5906, 0.1718, 0.9201], ["Ta", 0.5001, 0.8079, 0.6768], ["O", 0.7022, 0.6833, 0.9139], ["Ta", 0.4143, 0.3813, 0.809], ["O", 0.1179, 0.9981, 0.8587], ["O", 0.6574, 0.8327, 0.656], ["O", 0.0155, 0.0149, 0.6563], ["O", 0.5094, 0.9756, 0.6569], ["O", 0.8456, 0.684, 0.6585], ["O", 0.9615, 0.4698, 0.9568], ["Ta", 0.662, 0.0355, 0.8377], ["O", 0.8718, 0.2484, 0.9074], ["Ta", 0.473, 0.3198, 0.6807], ["Ta", 0.4107, 0.0273, 0.9374], ["O", 0.959, 0.4212, 0.7497], ["O", 0.9041, 0.9335, 0.785], ["O", 0.9123, 0.0389, 0.8424], ["O", 0.8289, 0.6721, 0.9591], ["O", 0.6544, 0.6615, 0.792], ["O", 0.8483, 0.5973, 0.7565], ["O", 0.6254, 0.3056, 0.6605], ["O", 0.4384, 0.7258, 0.8747], ["O", 0.4909, 0.6725, 0.7072], ["O", 0.3358, 0.18, 0.6589], ["Ta", 0.004, 0.4094, 0.8425], ["O", 0.3267, 0.5097, 0.9135], ["O", 0.3714, 0.3537, 0.7132], ["O", 0.4899, 0.7778, 0.7701], ["Ta", 0.8605, 0.8451, 0.9366], ["O", 0.3997, 0.5366, 0.8238], ["Nd", 0.1503, 0.5209, 0.6834], ["Ta", 0.6719, 0.8281, 0.7846], ["O", 0.5119, 0.9814, 0.9634], ["O", 0.9849, 0.5061, 0.6553], ["O", 0.9269, 0.0022, 0.9049], ["O", 0.2138, 0.8695, 0.9598], ["O", 0.8767, 0.0505, 0.7054], ["O", 0.3332, 0.8174, 0.818], ["O", 0.991, 0.9734, 0.9623], ["Ta", 0.3852, 0.7113, 0.7339], ["O", 0.9837, 0.3581, 0.8031], ["O", 0.7049, 0.178, 0.7429], ["O", 0.5798, 0.4239, 0.832], ["O", 0.3187, 0.0595, 0.9001], ["O", 0.7378, 0.0603, 0.7961], ["Ta", 0.1338, 0.0196, 0.898], ["O", 0.1477, 0.3211, 0.6535], ["O", 0.3105, 0.6628, 0.9587], ["O", 0.7972, 0.1873, 0.9637], ["Nd", 0.7932, 0.5524, 0.8087], ["O", 0.307, 0.7477, 0.7002], ["Ta", 0.3275, 0.3667, 0.9314], ["O", 0.5015, 0.3372, 0.7751], ["Ta", 0.8966, 0.1313, 0.8799], ["O", 0.974, 0.8695, 0.7139], ["O", 0.8954, 0.4869, 0.8487], ["Nd", 0.1364, 0.6796, 0.931], ["O", 0.7072, 0.8462, 0.9581], ["Ta", 0.0136, 0.6082, 0.7511], ["Ta", 0.8487, 0.2397, 0.7736], ["O", 0.5239, 0.0765, 0.8408], ["O", 0.4142, 0.0385, 0.7718], ["Ta", 0.9966, 0.7666, 0.6832], ["O", 0.1563, 0.9562, 0.8013], ["O", 0.2722, 0.347, 0.7779], ["O", 0.5058, 0.4726, 0.6581], ["O", 0.5031, 0.3849, 0.9099], ["Nd", 0.6739, 0.1465, 0.692], ["Ta", 0.9945, 0.9444, 0.8231], ["Ta", 0.6681, 0.5107, 0.932], ["O", 0.1839, 0.5722, 0.8448], ["Nd", 0.4951, 0.7533, 0.9249], ["O", 0.7089, 0.2988, 0.788], ["Ta", 0.7857, 0.3033, 0.9363], ["Ta", 0.222, 0.3135, 0.7379], ["O", 0.3634, 0.1559, 0.9585], ["O", 0.7862, 0.4636, 0.9118], ["O", 0.147, 0.8409, 0.658], ["O", 0.0644, 0.6828, 0.7915], ["O", 0.7349, 0.8625, 0.7445], ["O", 0.1387, 0.1161, 0.7387]]}, "structure_after_r2scan": {"lattice_angstrom": [[9.567, 5.524, 0.0], [-9.567, 5.524, 0.0], [0.0, 0.0, 45.481]], "sites_fractional": [["Ga", 0.9972, 0.5072, 0.6179], ["Ga", 0.1656, 0.8347, 0.6171], ["Ga", 0.0013, 0.0002, 0.6146], ["Ga", 0.1656, 0.3344, 0.6139], ["Ga", 0.3347, 0.6663, 0.6138], ["Ga", 0.3308, 0.1666, 0.6175], ["Ga", 0.4982, 0.4983, 0.6183], ["Ga", 0.6667, 0.8337, 0.6161], ["Ga", 0.4985, 0.9955, 0.6174], ["Ga", 0.6596, 0.331, 0.6197], ["Ga", 0.8294, 0.6659, 0.6172], ["Ga", 0.8331, 0.1696, 0.6151], ["N", 0.1667, 0.6695, 0.6025], ["N", 0.3331, 0.0008, 0.6039], ["N", 0.1681, 0.1675, 0.6016], ["N", 0.3349, 0.4981, 0.6018], ["N", 0.5012, 0.8341, 0.6012], ["N", 0.4975, 0.332, 0.6032], ["N", 0.6638, 0.6647, 0.6033], ["N", 0.8337, 0.0022, 0.6024], ["N", 0.6642, 0.1672, 0.604], ["N", 0.826, 0.4968, 0.6039], ["N", 0.9976, 0.8315, 0.6025], ["N", 0.9977, 0.3394, 0.6024], ["Ga", 0.1662, 0.667, 0.5598], ["Ga", 0.3334, 0.0002, 0.5604], ["Ga", 0.1677, 0.1669, 0.5592], ["Ga", 0.3346, 0.4998, 0.5593], ["Ga", 0.5006, 0.8341, 0.5592], ["Ga", 0.5, 0.3334, 0.5604], ["Ga", 0.666, 0.6659, 0.5602], ["Ga", 0.8331, 0.0001, 0.5595], ["Ga", 0.6658, 0.1672, 0.5604], ["Ga", 0.8318, 0.4989, 0.5606], ["Ga", 0.9996, 0.8325, 0.5597], ["Ga", 0.9995, 0.3349, 0.5596], ["N", 0.0, 0.5, 0.5457], ["N", 0.1667, 0.8333, 0.5457], ["N", 0.0, 0.0, 0.5457], ["N", 0.1667, 0.3333, 0.5457], ["N", 0.3333, 0.6667, 0.5457], ["N", 0.3333, 0.1667, 0.5457], ["N", 0.5, 0.5, 0.5457], ["N", 0.6667, 0.8333, 0.5457], ["N", 0.5, 0.0, 0.5457], ["N", 0.6667, 0.3333, 0.5457], ["N", 0.8333, 0.6667, 0.5457], ["N", 0.8333, 0.1667, 0.5457], ["Ga", 0.0, 0.5, 0.5027], ["Ga", 0.1667, 0.8333, 0.5027], ["Ga", 0.0, 0.0, 0.5027], ["Ga", 0.1667, 0.3333, 0.5027], ["Ga", 0.3333, 0.6667, 0.5027], ["Ga", 0.3333, 0.1667, 0.5027], ["Ga", 0.5, 0.5, 0.5027], ["Ga", 0.6667, 0.8333, 0.5027], ["Ga", 0.5, 0.0, 0.5027], ["Ga", 0.6667, 0.3333, 0.5027], ["Ga", 0.8333, 0.6667, 0.5027], ["Ga", 0.8333, 0.1667, 0.5027], ["N", 0.1667, 0.6667, 0.4886], ["N", 0.3333, 1.0, 0.4886], ["N", 0.1667, 0.1667, 0.4886], ["N", 0.3333, 0.5, 0.4886], ["N", 0.5, 0.8333, 0.4886], ["N", 0.5, 0.3333, 0.4886], ["N", 0.6667, 0.6667, 0.4886], ["N", 0.8333, 1.0, 0.4886], ["N", 0.6667, 0.1667, 0.4886], ["N", 0.8333, 0.5, 0.4886], ["N", 0.0, 0.8333, 0.4886], ["N", 1.0, 0.3333, 0.4886], ["Ga", 0.1667, 0.6667, 0.4456], ["Ga", 0.3333, 1.0, 0.4456], ["Ga", 0.1667, 0.1667, 0.4456], ["Ga", 0.3333, 0.5, 0.4456], ["Ga", 0.5, 0.8333, 0.4456], ["Ga", 0.5, 0.3333, 0.4456], ["Ga", 0.6667, 0.6667, 0.4456], ["Ga", 0.8333, 1.0, 0.4456], ["Ga", 0.6667, 0.1667, 0.4456], ["Ga", 0.8333, 0.5, 0.4456], ["Ga", 0.0, 0.8333, 0.4456], ["Ga", 1.0, 0.3333, 0.4456], ["N", 0.0, 0.5, 0.4315], ["N", 0.1667, 0.8333, 0.4315], ["N", 0.0, 0.0, 0.4315], ["N", 0.1667, 0.3333, 0.4315], ["N", 0.3333, 0.6667, 0.4315], ["N", 0.3333, 0.1667, 0.4315], ["N", 0.5, 0.5, 0.4315], ["N", 0.6667, 0.8333, 0.4315], ["N", 0.5, 0.0, 0.4315], ["N", 0.6667, 0.3333, 0.4315], ["N", 0.8333, 0.6667, 0.4315], ["N", 0.8333, 0.1667, 0.4315], ["Ga", 0.0, 0.5, 0.3885], ["Ga", 0.1667, 0.8333, 0.3885], ["Ga", 0.0, 0.0, 0.3885], ["Ga", 0.1667, 0.3333, 0.3885], ["Ga", 0.3333, 0.6667, 0.3885], ["Ga", 0.3333, 0.1667, 0.3885], ["Ga", 0.5, 0.5, 0.3885], ["Ga", 0.6667, 0.8333, 0.3885], ["Ga", 0.5, 0.0, 0.3885], ["Ga", 0.6667, 0.3333, 0.3885], ["Ga", 0.8333, 0.6667, 0.3885], ["Ga", 0.8333, 0.1667, 0.3885], ["N", 0.1667, 0.6667, 0.3744], ["N", 0.3333, 1.0, 0.3744], ["N", 0.1667, 0.1667, 0.3744], ["N", 0.3333, 0.5, 0.3744], ["N", 0.5, 0.8333, 0.3744], ["N", 0.5, 0.3333, 0.3744], ["N", 0.6667, 0.6667, 0.3744], ["N", 0.8333, 1.0, 0.3744], ["N", 0.6667, 0.1667, 0.3744], ["N", 0.8333, 0.5, 0.3744], ["N", 0.0, 0.8333, 0.3744], ["N", 1.0, 0.3333, 0.3744], ["H", 0.3333, 1.0, 0.352], ["H", 0.1667, 0.1667, 0.352], ["H", 0.3333, 0.5, 0.352], ["H", 0.5, 0.8333, 0.352], ["H", 0.6667, 0.6667, 0.352], ["H", 0.6667, 0.1667, 0.352], ["H", 0.8333, 0.5, 0.352], ["H", 0.0, 0.8333, 0.352], ["H", 1.0, 0.3333, 0.352], ["Ga", 0.9952, 0.4932, 0.9975], ["Ga", 0.1746, 0.8402, 0.0], ["Ga", 0.0024, 0.0004, 0.002], ["Ga", 0.1712, 0.3326, 0.0011], ["Ga", 0.3307, 0.6655, 0.9985], ["Ga", 0.3369, 0.1642, 0.9985], ["Ga", 0.4996, 0.5, 0.9998], ["Ga", 0.6715, 0.8359, 0.9986], ["Ga", 0.5041, 0.9985, 0.0034], ["Ga", 0.6648, 0.3355, 0.0016], ["Ga", 0.8362, 0.6663, 0.0006], ["Ga", 0.8314, 0.168, 0.002], ["N", 0.1621, 0.664, 0.0126], ["N", 0.3382, 0.0022, 0.0155], ["N", 0.1707, 0.1643, 0.0142], ["N", 0.3359, 0.5026, 0.0142], ["N", 0.5026, 0.8284, 0.014], ["N", 0.4975, 0.3336, 0.0142], ["N", 0.6686, 0.6676, 0.0133], ["N", 0.8339, 0.0017, 0.0142], ["N", 0.6662, 0.1703, 0.0159], ["N", 0.8353, 0.5003, 0.0143], ["N", 0.0031, 0.8322, 0.0143], ["N", 0.0035, 0.3335, 0.0136], ["Ga", 0.1656, 0.6659, 0.056], ["Ga", 0.3335, 0.0007, 0.0575], ["Ga", 0.168, 0.1665, 0.057], ["Ga", 0.3342, 0.5011, 0.0568], ["Ga", 0.5002, 0.8315, 0.0569], ["Ga", 0.499, 0.333, 0.0569], ["Ga", 0.6666, 0.6668, 0.0566], ["Ga", 0.8328, 0.9998, 0.0572], ["Ga", 0.6663, 0.1675, 0.058], ["Ga", 0.8344, 0.5003, 0.057], ["Ga", 0.0007, 0.8326, 0.0571], ["Ga", 0.001, 0.3344, 0.0568], ["N", 0.0, 0.5, 0.0712], ["N", 0.1667, 0.8333, 0.0712], ["N", 0.0, 0.0, 0.0712], ["N", 0.1667, 0.3333, 0.0712], ["N", 0.3333, 0.6667, 0.0712], ["N", 0.3333, 0.1667, 0.0712], ["N", 0.5, 0.5, 0.0712], ["N", 0.6667, 0.8333, 0.0712], ["N", 0.5, 0.0, 0.0712], ["N", 0.6667, 0.3333, 0.0712], ["N", 0.8333, 0.6667, 0.0712], ["N", 0.8333, 0.1667, 0.0712], ["Ga", 0.0, 0.5, 0.1142], ["Ga", 0.1667, 0.8333, 0.1142], ["Ga", 0.0, 0.0, 0.1142], ["Ga", 0.1667, 0.3333, 0.1142], ["Ga", 0.3333, 0.6667, 0.1142], ["Ga", 0.3333, 0.1667, 0.1142], ["Ga", 0.5, 0.5, 0.1142], ["Ga", 0.6667, 0.8333, 0.1142], ["Ga", 0.5, 0.0, 0.1142], ["Ga", 0.6667, 0.3333, 0.1142], ["Ga", 0.8333, 0.6667, 0.1142], ["Ga", 0.8333, 0.1667, 0.1142], ["N", 0.1667, 0.6667, 0.1283], ["N", 0.3333, 1.0, 0.1283], ["N", 0.1667, 0.1667, 0.1283], ["N", 0.3333, 0.5, 0.1283], ["N", 0.5, 0.8333, 0.1283], ["N", 0.5, 0.3333, 0.1283], ["N", 0.6667, 0.6667, 0.1283], ["N", 0.8333, 1.0, 0.1283], ["N", 0.6667, 0.1667, 0.1283], ["N", 0.8333, 0.5, 0.1283], ["N", 0.0, 0.8333, 0.1283], ["N", 1.0, 0.3333, 0.1283], ["Ga", 0.1667, 0.6667, 0.1713], ["Ga", 0.3333, 1.0, 0.1713], ["Ga", 0.1667, 0.1667, 0.1713], ["Ga", 0.3333, 0.5, 0.1713], ["Ga", 0.5, 0.8333, 0.1713], ["Ga", 0.5, 0.3333, 0.1713], ["Ga", 0.6667, 0.6667, 0.1713], ["Ga", 0.8333, 1.0, 0.1713], ["Ga", 0.6667, 0.1667, 0.1713], ["Ga", 0.8333, 0.5, 0.1713], ["Ga", 0.0, 0.8333, 0.1713], ["Ga", 1.0, 0.3333, 0.1713], ["N", 0.0, 0.5, 0.1854], ["N", 0.1667, 0.8333, 0.1854], ["N", 0.0, 0.0, 0.1854], ["N", 0.1667, 0.3333, 0.1854], ["N", 0.3333, 0.6667, 0.1854], ["N", 0.3333, 0.1667, 0.1854], ["N", 0.5, 0.5, 0.1854], ["N", 0.6667, 0.8333, 0.1854], ["N", 0.5, 0.0, 0.1854], ["N", 0.6667, 0.3333, 0.1854], ["N", 0.8333, 0.6667, 0.1854], ["N", 0.8333, 0.1667, 0.1854], ["Ga", 0.0, 0.5, 0.2284], ["Ga", 0.1667, 0.8333, 0.2284], ["Ga", 0.0, 0.0, 0.2284], ["Ga", 0.1667, 0.3333, 0.2284], ["Ga", 0.3333, 0.6667, 0.2284], ["Ga", 0.3333, 0.1667, 0.2284], ["Ga", 0.5, 0.5, 0.2284], ["Ga", 0.6667, 0.8333, 0.2284], ["Ga", 0.5, 0.0, 0.2284], ["Ga", 0.6667, 0.3333, 0.2284], ["Ga", 0.8333, 0.6667, 0.2284], ["Ga", 0.8333, 0.1667, 0.2284], ["N", 0.1667, 0.6667, 0.2425], ["N", 0.3333, 1.0, 0.2425], ["N", 0.1667, 0.1667, 0.2425], ["N", 0.3333, 0.5, 0.2425], ["N", 0.5, 0.8333, 0.2425], ["N", 0.5, 0.3333, 0.2425], ["N", 0.6667, 0.6667, 0.2425], ["N", 0.8333, 1.0, 0.2425], ["N", 0.6667, 0.1667, 0.2425], ["N", 0.8333, 0.5, 0.2425], ["N", 0.0, 0.8333, 0.2425], ["N", 1.0, 0.3333, 0.2425], ["H", 0.3333, 1.0, 0.2649], ["H", 0.1667, 0.1667, 0.2649], ["H", 0.3333, 0.5, 0.2649], ["H", 0.5, 0.8333, 0.2649], ["H", 0.6667, 0.6667, 0.2649], ["H", 0.6667, 0.1667, 0.2649], ["H", 0.8333, 0.5, 0.2649], ["H", 0.0, 0.8333, 0.2649], ["H", 1.0, 0.3333, 0.2649], ["O", 0.6765, 0.3707, 0.9613], ["O", 0.848, 0.1775, 0.6573], ["O", 0.5043, 0.491, 0.9584], ["O", 0.5905, 0.8305, 0.8242], ["O", 0.2549, 0.5082, 0.7382], ["O", 0.3283, 0.2278, 0.8355], ["O", 0.3617, 0.8568, 0.9155], ["Ta", 0.5683, 0.2127, 0.7597], ["Nd", 0.5052, 0.2393, 0.8682], ["O", 0.3504, 0.6574, 0.6533], ["Ta", 0.3895, 0.6781, 0.8369], ["O", 0.5413, 0.2447, 0.7173], ["Ta", 0.26, 0.8606, 0.7891], ["O", 0.6972, 0.9855, 0.8761], ["O", 0.0604, 0.2965, 0.8683], ["O", 0.1944, 0.2028, 0.9082], ["O", 0.0334, 0.6198, 0.7105], ["O", 0.5618, 0.9286, 0.7106], ["O", 0.245, 0.7575, 0.7535], ["O", 0.0834, 0.2913, 0.7068], ["O", 0.8225, 0.2066, 0.8472], ["Ta", 0.9963, 0.1609, 0.6742], ["O", 0.897, 0.7602, 0.8323], ["Ta", 0.9363, 0.9557, 0.7366], ["O", 0.2075, 0.3274, 0.9624], ["O", 0.0248, 0.8315, 0.9162], ["O", 0.9739, 0.1611, 0.7553], ["O", 0.5927, 0.1706, 0.9194], ["Ta", 0.5032, 0.805, 0.6782], ["O", 0.6987, 0.6787, 0.9136], ["Ta", 0.4203, 0.3696, 0.81], ["O", 0.118, 0.986, 0.8592], ["O", 0.6584, 0.8318, 0.656], ["O", 0.0221, 0.0299, 0.6545], ["O", 0.5065, 0.9716, 0.6572], ["O", 0.8402, 0.672, 0.6579], ["O", 0.9661, 0.4729, 0.9562], ["Ta", 0.6654, 0.029, 0.837], ["O", 0.8676, 0.2375, 0.907], ["Ta", 0.4669, 0.3165, 0.6818], ["Ta", 0.4134, 0.0275, 0.9371], ["O", 0.9733, 0.4129, 0.7527], ["O", 0.9141, 0.9225, 0.7835], ["O", 0.9187, 0.0312, 0.842], ["O", 0.8259, 0.6688, 0.959], ["O", 0.6676, 0.658, 0.7928], ["O", 0.848, 0.5745, 0.7574], ["O", 0.6241, 0.3049, 0.6606], ["O", 0.4395, 0.7174, 0.874], ["O", 0.4971, 0.6684, 0.7076], ["O", 0.3358, 0.1768, 0.6589], ["Ta", 0.0113, 0.3996, 0.8407], ["O", 0.3306, 0.5059, 0.9134], ["O", 0.3516, 0.3307, 0.7134], ["O", 0.4975, 0.7645, 0.7705], ["Ta", 0.8566, 0.84, 0.9362], ["O", 0.4098, 0.5278, 0.8235], ["Nd", 0.1622, 0.5164, 0.6851], ["Ta", 0.6839, 0.8232, 0.7844], ["O", 0.5155, 0.9863, 0.9636], ["O", 0.006, 0.5503, 0.6575], ["O", 0.9266, 0.9931, 0.9046], ["O", 0.2173, 0.8719, 0.9604], ["O", 0.8886, 0.0314, 0.7046], ["O", 0.341, 0.8135, 0.8185], ["O", 0.9824, 0.9688, 0.9624], ["Ta", 0.3869, 0.6971, 0.7354], ["O", 0.9938, 0.3311, 0.8029], ["O", 0.7186, 0.1784, 0.7411], ["O", 0.5869, 0.4137, 0.8327], ["O", 0.3218, 0.0579, 0.8999], ["O", 0.7454, 0.0486, 0.7951], ["Ta", 0.1342, 0.0126, 0.8982], ["O", 0.1426, 0.3278, 0.6537], ["O", 0.3127, 0.662, 0.9587], ["O", 0.8004, 0.1893, 0.9636], ["Nd", 0.7963, 0.5443, 0.8084], ["O", 0.3131, 0.7406, 0.7014], ["Ta", 0.3271, 0.3604, 0.9312], ["O", 0.514, 0.3333, 0.7763], ["Ta", 0.8991, 0.1238, 0.8791], ["O", 0.9705, 0.8303, 0.7127], ["O", 0.9026, 0.4784, 0.8454], ["Nd", 0.1401, 0.6841, 0.9323], ["O", 0.699, 0.8395, 0.957], ["Ta", 0.0195, 0.5971, 0.7528], ["Ta", 0.8599, 0.2252, 0.7721], ["O", 0.5315, 0.0754, 0.8413], ["O", 0.4278, 0.0361, 0.7722], ["Ta", 0.9964, 0.7232, 0.6805], ["O", 0.1701, 0.9572, 0.8019], ["O", 0.2738, 0.3255, 0.7782], ["O", 0.4984, 0.4679, 0.6588], ["O", 0.5025, 0.3785, 0.9096], ["Nd", 0.6605, 0.1439, 0.6912], ["Ta", 0.0026, 0.9375, 0.8224], ["Ta", 0.667, 0.5062, 0.9316], ["O", 0.1912, 0.5615, 0.8415], ["Nd", 0.4903, 0.7435, 0.9243], ["O", 0.7216, 0.2893, 0.788], ["Ta", 0.789, 0.3018, 0.9355], ["Ta", 0.2016, 0.2839, 0.74], ["O", 0.3642, 0.1558, 0.9581], ["O", 0.7866, 0.4605, 0.9112], ["O", 0.1458, 0.8407, 0.6578], ["O", 0.0701, 0.6839, 0.792], ["O", 0.7404, 0.8501, 0.744], ["O", 0.1416, 0.0906, 0.7373]]}, "definitions": "The barrier for holes is the channel's valence edge less the insulator's, and that for electrons is the insulator's conduction edge less the channel's. By our own rule, the glass's valence edge passes over one filled level for every 20 anions, which in oxides usually puts it 0.2 to 0.7 eV under the highest, and with nitrogen can put it further. Its conduction edge passes over up to as many empty levels that are spread over fewer than ten atoms.", "run_times": ["r²SCAN and HSE06 on the channel's crystal in our DFT code (4 atoms): 11 s on 16 vCPUs (Intel Xeon).", "melt, quench and vibrations of the glass with PET-MAD, 6 runs (99 atoms): 1,035 to 1,217 s each on 4 vCPUs (Intel Xeon).", "r²SCAN relaxation of the glass in our DFT code, 6 runs (99 atoms): 221 to 870 s each on 16 vCPUs (AMD EPYC, Intel Xeon).", "levels of the glass in our DFT code, once with HSE06 and twice with dielectric-dependent PBE0, 6 runs (99 atoms): 238 to 509 s each on 16 vCPUs (AMD EPYC, Intel Xeon).", "melt and quench of the insulator on the channel with PET-MAD, 10 runs (276 atoms): 773 to 1,729 s each on 16 vCPUs (AMD EPYC, Intel Xeon).", "r²SCAN relaxation of the stack in our DFT code, 10 runs (366 atoms): 447 to 1,585 s each on 16 vCPUs (AMD EPYC, Intel Xeon)."]}